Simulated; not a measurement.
{"formula": "Ca2N", "space_group": "R-3m", "property": "the elastic constants, and the bulk, shear and Young's moduli", "method": {"name": "small strains, starting from the crystal as relaxed in RPBE", "program": "our DFT code", "run_in": "RPBE", "as_run": ["Our DFT code strained the relaxed crystal, in RPBE."], "by_quantity": ["bulk modulus: RPBE, Hill's mean"], "in_general": "The cell is strained slightly along each independent direction, its atoms are relaxed, and the elastic constants are read from the stresses, in the ground state's own method and magnetic order. The moduli are Hill's means for a dense polycrystal at 0 K. They say how a perfect crystal gives at first, and nothing of when it yields or breaks. Our DFT code, VASP or ABINIT gives the forces and stresses, and our own scripts fit the constants to them. Outside our DFT code they also relax the atoms, and they correct VASP's stress for its cutoff."}, "notes": ["Our DFT code strained the relaxed crystal, in RPBE."], "caution": "Some of these results are doubtful; see the notes after them.", "structure": {"cell": {"a": 3.649, "c": 19.527}, "sites": [["Ca", "6c", 0, 0, 0.2688], ["N", "3a", 0, 0, 0]], "relaxed_in": "RPBE", "starting_structure": "a measured one from the Crystallography Open Database"}, "values": {"bulk_modulus_in_GPa": 32, "shear_modulus_in_GPa": 14, "Young's_modulus_in_GPa": 37}, "notes_on_the_results": {"notes": ["Elastic constants in GPa (atoms relaxed under strains of about 2%, x along a and y in the plane of a and b): C₁₁ = 94.7, C₁₂ = 26.5, C₁₃ = 4.5, C₃₃ = 50.5, C₄₄ = 3.1, C₁₄ = −1.3.", "A polycrystal, by Hill's mean: bulk modulus 32.2 GPa, shear modulus 14.2 GPa, Young's modulus 37.2 GPa, Poisson's ratio 0.31. The crystal is so anisotropic that the mean is only a rough guide, since Reuss's and Voigt's bounds put the shear modulus between 6.7 and 21.7 GPa."]}, "run_times": {"this_calculation": ["Our DFT code, RPBE relaxation in a fixed cell for the elastic constants, 4 runs (3 atoms, 20×20×20 k-mesh): from 22 s (4 steps) to 71 s (5 steps) on 16 vCPUs, summing to 2.9 min."]}}